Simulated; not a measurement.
{"formula": "Rb2SiOSe2", "space_group": "C2/m", "property": "spin–orbit splittings at the band edges", "method": {"name": "r²SCAN with spin–orbit coupling", "program": "dft", "known_error": "In our tests on 11 semiconductors with no atom heavier than tellurium, r²SCAN's split-off energies were typically 5% under the measured ones (in Carrier and Wei, arXiv:cond-mat/0403409), while its gaps are usually too narrow, and its spin splittings have had only one test against measurement (Sakano et al., arXiv:1205.3005)."}, "notes": ["The bands, and so the gap, were made self-consistent with spin–orbit coupling, with no atom moved.", "The crystal has an inversion, which with time reversal keeps every level twofold, so no band's spins are split.", "Coordinates of k are in the reciprocal axes of the conventional cell.", "The remaining notes are on the crystal's structure and ground state.", "The gap in r²SCAN+rVV10 is typically 20 to 30% too narrow, by our tests."], "structure": {"cell": {"a": 13.931, "b": 6.802, "c": 9.765, "beta": 130.28}, "sites": [["Rb", "4i", 0.0701, 0, 0.324], ["Rb", "4i", 0.2949, 0, 0.1935], ["Si", "4i", 0.401, 0, 0.8458], ["O", "4g", 0, 0.3245, 0], ["Se", "4i", 0.2145, 0, 0.776], ["Se", "4i", 0.3953, 0, 0.6141]], "relaxed_in": "r²SCAN+rVV10", "starting_structure": "a calculated one, made by putting other elements into a structure from the Materials Project or the Crystallography Open Database and relaxing it with the learned potential PET-OMat"}, "values": {"r²SCAN_gap_without_the_coupling_eV": 3.34, "r²SCAN_gap_with_the_coupling_eV": 3.27, "valence_top_at": "zone-boundary point k = (1, 0, −0.5)", "conduction_bottom_at": "Γ", "valence_spin_splitting_meV": 0, "valence_spin_splitting_coefficient_α_eV_Å": 0, "conduction_spin_splitting_meV": 0, "conduction_spin_splitting_coefficient_α_eV_Å": 0}, "ground_state": {"method": "r²SCAN+rVV10", "program": "dft", "energy_above_hull_meV_per_atom": 76, "magnetic_order": "none"}, "notes_on_the_results": {"notes": ["Without the coupling, neither edge is a threefold level that lies clear of the other bands, so no split-off energy is given."]}, "run_times": {"this_property": ["r²SCAN single point, 2 runs (12 atoms): 13 s (36 k-points) and 25 s (120 k-points) on 4 vCPUs (Intel Xeon).", "r²SCAN single point with band energies (12 atoms, 36 k-points, bands at 67 k-points): 6 s on 16 vCPUs (AMD EPYC).", "r²SCAN single point with band energies (12 atoms, 36 k-points, bands at 29 k-points): 10 s on 4 vCPUs (AMD EPYC).", "r²SCAN+SOC single point with band energies (12 atoms, 36 k-points, with a search for the band edges over many further k-points): 9 s on 16 vCPUs (AMD EPYC).", "Together these used 7.2 vCPU-minutes."]}}